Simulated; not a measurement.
{"formula": "Np2AsH2Se", "space_group": "P-3m1", "property": "relaxed structure and formation energy", "method": {"name": "r²SCAN", "program": "dft", "known_error": "On compounds of Pa to Cm in our tests, with or without rVV10, it missed over 50 measured formation enthalpies by 0.07 to 0.08 eV per atom and 147 volumes by 2.2% on average."}, "notes": ["A learned potential took the relaxation's first steps, and DFT finished it. No distortion of lower symmetry was looked for, except any that an order of spins or orbitals brings, so the crystal may be unstable against one.", "The values with spin–orbit coupling rest on a further run, with no atom moved and the spins started along c. All the others leave it out. With Pa to Cm we haven't tested the coupling's effect on the formation energy against measurement, and it can differ much between functionals and between programs.", "The hull is built from a list of measured and predicted phases of these elements, in the same method. Most of those were relaxed by a learned potential and then loosely by DFT, which in a few left the potential's cell as it was.", "In our tests the cohesive energies of Th to Cm missed by up to 1 eV per atom.", "The states at the Fermi level are averaged over about 0.1 eV.", "The formation energy leaves out zero-point energy, which matters with so much hydrogen.", "Our list of phases has no other structure of this formula, so none was compared.", "A partly filled 5f shell has several states in r²SCAN, and a calculation can end in one that is up to 0.1 eV per atom above the lowest, with another gap and another ranking of the magnetic orders. In our tests, r²SCAN's volumes for metals with moments on uranium, plutonium or americium ran from 6% too small to 15% too large.", "The moments on neptunium are the spins alone, without the orbital moment, which opposes the spin and is usually as large or larger. The real moments on neptunium, and their order, may be quite different, and in many such metals they vanish.", "Neptunium has no stable isotope, so this crystal is radioactive.", "DFT can miss strong correlation in the 5f bands of neptunium, so the real states at the Fermi level may be quite different.", "r²SCAN can give a metal moments that are too large, or that the real one lacks, and can choose the wrong order."], "caution": "Some of these results are doubtful; see the notes after them.", "structure": {"cell": {"a": 3.923, "c": 7.831}, "sites": [["Np", "2d", "1/3", "2/3", 0.2445], ["As", "1a", 0, 0, 0], ["H", "2d", "1/3", "2/3", 0.7462], ["Se", "1b", 0, 0, 0.5]], "relaxed_in": "r²SCAN", "before_relaxation": {"source": "a calculated one from the Alexandria database", "left_out_as_compressed": true, "compared_with": "the relaxed cell, which is over 3% larger"}}, "values": {"formation_energy_eV_per_atom": -1.208, "energy_above_hull_meV_per_atom": 0, "cohesive_energy_eV_per_atom": 4.34, "band_gap_eV": 0.0, "states_at_fermi_level_per_eV_per_atom": 0.62, "unenhanced_sommerfeld_coefficient_mJ_per_K2_per_mol_of_atoms": 1.45, "density_g_per_cm3": 10.02, "volume_Å3_per_atom": 17.4, "magnetic_order": "ferromagnetic", "kind_of_order_is_decided_in_this_method": false, "net_moment_μB_per_formula_unit": 7.0, "formation_energy_with_spin_orbit_eV_per_atom": -1.177, "band_gap_with_spin_orbit_eV": 0.0, "states_at_fermi_level_with_spin_orbit_per_eV_per_atom": 0.69, "dimensions_of_bonding": 3, "is_polar": false, "nearest_neighbours_Å": {"Np–H": 2.27, "H–Se": 2.97, "Np–As": 2.97}, "neighbours": {"Np": "3 H at 2.27 Å, 3 As at 2.97 Å and 3 Se at 3.02 Å", "As": "6 Np at 2.97 Å", "H": "3 Np at 2.27 Å", "Se": "6 H at 2.97 Å and 6 Np at 3.02 Å"}, "shortest_distances_of_other_pairs_Å": {"Np–Np": 3.92}, "lowest_mixture_of_other_formulas": [{"formula": "Np6As5Se", "space_group": "C2/m", "share_of_atoms": 0.4, "formation_energy_eV_per_atom": -1.547, "structure_is_from": "Alexandria"}, {"formula": "NpHSe", "space_group": "P-6m2", "share_of_atoms": 0.4, "formation_energy_eV_per_atom": -1.474, "structure_is_from": "Alexandria"}, {"formula": "H2", "share_of_atoms": 0.2}], "energy_above_that_mixture_meV_per_atom": 0}, "notes_on_the_results": {"notes": ["Through its 3 As, 3 H and 3 Se, Np shares faces with 6 Np, edges with 6 Np, and corners with 6 Np.", "The formation energy is relative to α-Np, black As (not its usual form), H₂ molecules and trigonal Se.", "The magnetic order is undecided, since an order that lay near or below parallel spins in rougher runs has no final run on this structure."]}, "run_times": {"relaxation_and_ground_state": ["The learned potential PET-OMat, first guess at the structure, which DFT may not use (6 atoms): 11 s on 4 vCPUs (AMD EPYC).", "r²SCAN single point, 6 runs (6 atoms): from 19 s (500 k-points, light settings) to 2.5 min (1,125 k-points, spin-polarised) on 4 vCPUs (Intel Xeon), summing to 7.0 min.", "r²SCAN single point, 11 runs (spin-polarised): from 18 s (12 atoms, 288 k-points, light settings) to 29 min (24 atoms, 144 k-points, light settings) on 16 vCPUs (Intel Xeon), summing to 95 min.", "r²SCAN single point, 3 runs (24 atoms, spin-polarised): from 22 min to 26 min (both of those: 144 k-points, light settings) on 32 vCPUs, summing to 73 min.", "r²SCAN relaxation, 3 runs (spin-polarised): from 80 s (6 atoms, 450 k-points, 9 steps) to 5.4 min (12 atoms, 200 k-points, 7 steps) on 16 vCPUs, summing to 8.8 min.", "r²SCAN relaxation, 4 runs (24 atoms, spin-polarised): from 40 min (90 k-points, 7 steps) to 2.7 h (120 k-points, 11 steps) on 32 vCPUs (Intel Xeon), summing to 6.7 h.", "r²SCAN relaxation, with its SCF unconverged, 7 runs (spin-polarised): from 56 s (12 atoms, 200 k-points) to 87 min (24 atoms, 384 k-points) on 16 vCPUs (Intel Xeon), summing to 3.3 h.", "r²SCAN single point, with its SCF unconverged, 3 runs (24 atoms, spin-polarised): from 11 min (384 k-points) to 19 min (144 k-points, light settings) on 16 vCPUs (Intel Xeon), summing to 41 min.", "r²SCAN relaxation, out of memory (24 atoms, 384 k-points, spin-polarised): 10 s on 32 vCPUs (Intel Xeon).", "r²SCAN single point with band energies, 3 runs (6 atoms, 1,014 k-points, spin-polarised): from 11 min (bands at 8 k-points) to 12 min (bands at 563 k-points) on 16 vCPUs (Intel Xeon), summing to 35 min.", "r²SCAN single point with density of states (6 atoms, 192 k-points, 1,536-point k-mesh for the density of states, spin-polarised): 4.3 min on 16 vCPUs (Intel Xeon).", "r²SCAN+SOC single point with density of states (6 atoms, 192 k-points, 1,536-point k-mesh for the density of states): 12 min on 16 vCPUs (Intel Xeon).", "Together these used 359 vCPU-hours."]}}